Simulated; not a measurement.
{"formula": "InGaAs2", "space_group": "P-4m2", "property": "point defect", "of": {"defect": "interstitial H"}, "method": {"name": "HSE06 supercell at one k-point, with the atoms held where r²SCAN+rVV10 left them after a search in PBEsol, and corrected for its size", "program": "VASP 6.6.1, with our DFT code for the band gap and the permittivities, and pydefect 0.10.1 for the correction", "known_error": "Hydrogen's levels were 0.09 eV from measured ones on average in eight semiconductors."}, "notes": ["A shallow level's depth isn't the hybrid's own, since the model takes its mass and permittivity from the study in r²SCAN."], "caution": "Some of these results are doubtful; see the notes after them.", "values": {"host_band_gap_eV": 0.7, "stable_charges": [1, 0], "transition_levels": [{"charges": "+1/0", "above_valence_band_eV": 0.7, "below_conduction_band_eV": 0.0, "kind": "shallow donor"}]}, "structure": {"cell": {"a": 4.136, "c": 5.898}, "sites": [["In", "1a", 0, 0, 0], ["Ga", "1c", 0.5, 0.5, 0.5], ["As", "2g", 0, 0.5, 0.2702]], "relaxed_in": "r²SCAN+rVV10", "starting_structure": "a calculated one from the Materials Project"}, "ground_state": {"method": "r²SCAN+rVV10", "program": "our DFT code", "energy_above_hull_meV_per_atom": 23, "magnetic_order": "none"}, "notes_on_the_results": {"notes": ["Charges from +1 to −1 were calculated, in a supercell of 48 atoms whose images lie 11.0 Å apart. There, at one mean-value k-point, away from Γ, VASP relaxed eleven defect structures with PBEsol, and then, with r²SCAN+rVV10, the best at each charge that the defect held. A relaxation stops, often at its first step in the second functional, once it is predicted to gain under 4 meV more in the first or 8 meV in the second, and that gain is counted. One that runs out of steps may have up to 50 meV left. The size correction (after Kumagai and Oba) uses a static permittivity of 14.7 to 15.3 by axis. Across a direct gap of only 0.37 eV that permittivity may be too large, and so the correction too small.", "VASP then ran HSE06 on three of the defect's structures and on the perfect cell, with the atoms held. Those are the states that were stable in r²SCAN or might become so, and the hybrid hasn't tested any other charge. The valence-band top is the perfect cell's highest level, moved by r²SCAN's step from its k-point to the true top, and the gap of 0.7 eV is HSE06's by our DFT code.", "As the Fermi level rises through the gap, the defect's charge goes from +1 to 0. (+1/0) is shallow: no deeper state of its electron was found, and a hydrogen-like model with a calculated band mass of 0.058 free-electron masses binds it by under 0.01 eV. No negative state was found to be stable in the gap (though the crossing (+1/−1) lies only 0.15 eV inside the conduction band).", "Counting from the valence-band top, the study from r²SCAN+rVV10's energies, in the same gap, has (+1/−1) at 0.68 eV.", "At a charge of +1, it has 1 As at 1.49 Å.", "Only its likeliest places were calculated, so a lower one may have been missed. With so narrow a gap in r²SCAN the bands are far from parabolic, so the band mass is rough, and so is a shallow level's depth. Only the nearest neighbours are listed, so longer bonds may be left out.", "The remaining notes are on the crystal's structure and ground state.", "Another structure of this formula, one from Alexandria in space group I-42d, lies 15 meV per atom below the crystal.", "In r²SCAN+rVV10, a gap as narrow as this crystal's is often half the real one, or less."]}, "run_times": {"this_property": ["Our DFT code, r²SCAN single point, 2 runs (4 atoms): 5 s (96 k-points) and 10 s (392 k-points) on 4 vCPUs (AMD EPYC).", "Our DFT code, r²SCAN single point with band energies, 4 runs (4 atoms): from 6 s (216 k-points, bands at 3 k-points) to 14 s (216 k-points, bands at 138 k-points) on 4 vCPUs (AMD EPYC), summing to 34 s.", "Our DFT code, HSE06 single point with band energies (4 atoms, 245 k-points, bands at 1 k-point): 33 s on 16 vCPUs (AMD EPYC).", "Our DFT code, r²SCAN DFPT Γ-point phonons, permittivity and Born charges with their ground state (4 atoms, 392 k-points, further k-points of its own for the field's response): 38 s on 16 vCPUs (AMD EPYC).", "pydefect, finite-size charge corrections, 13 runs: 2 to 3 s each on 4 vCPUs, summing to 31 s.", "Its runs, timed or not, include those on the perfect crystal, and the semilocal search for the defect's structures."]}}